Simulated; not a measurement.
{"formula": "Y4Ni3Au", "space_group": "Pmm2", "property": "Mössbauer parameters", "of": {"nucleus": "197Au"}, "method": {"name": "r²SCAN", "program": "dft", "known_error": "Those of linear gold(I) were 11 to 38% too small, and those of square-planar gold(III) up to 1.9 mm/s off, most of all where the measured one is near zero."}, "notes": ["Spin–orbit coupling is left out, which can move the gradients at and beside Au. In our tests it moved some heavy elements' by next to nothing, and Bi's in Bi₂Se₃ by over half.", "Where the asymmetry is near 1, the signs and Vzz's axis say little.", "The line was fitted to shifts from −1.47 to +2.45 mm/s, so one outside that range may be further off."], "values": {"sites": {"Au": {"isomer_shift_mm_per_s": null, "quadrupole_splitting_mm_per_s": 2.47, "Vzz_1e21_V_per_m2": 21.0, "asymmetry": 0.83, "Vzz_axis": "along a"}}}, "structure": {"cell": {"a": 3.783, "b": 4.343, "c": 10.244}, "sites": [["Y", "1a", 0, 0, 0], ["Y", "1b", 0, 0.5, 0.2945], ["Y", "1c", 0.5, 0, 0.5067], ["Y", "1d", 0.5, 0.5, 0.7728], ["Ni", "1a", 0, 0, 0.7115], ["Ni", "1b", 0, 0.5, 0.5747], ["Ni", "1c", 0.5, 0, 0.2257], ["Au", "1d", 0.5, 0.5, 0.0683]], "relaxed_in": "r²SCAN", "starting_structure": "a calculated one from the Alexandria database"}, "ground_state": {"method": "r²SCAN", "program": "dft", "energy_above_hull_meV_per_atom": 19, "magnetic_order": "none"}, "notes_on_the_results": {"notes": ["The parameters are for atoms at rest. Velocities are for the γ ray of 77.3 keV. The splitting has the sign of eQVzz, for the ground level's tabulated quadrupole moment Q of +547 mb (Stone, IAEA, INDC(NDS)-0833, 2021).", "At Au the isomer shift comes out as +7.40 mm/s.", "By Löwdin's projections in the DFT code, Au's d orbitals hold 9.55 electrons, and dxy + dx²−y² − (dxz + dyz)/2 − dz² is −0.02, with z along the axis of Vzz. These counts move charge from anions to cations, so they compare only between sites with like neighbours, and to about 0.03 electron. A positive imbalance makes Vzz more positive, but uneven p orbitals, which aren't counted, often outweigh it.", "The isomer shift is against a source in Pt, from the density at the nucleus by a straight line that is fitted to the measured shifts of 12 sites. It misses those by nearly a fifth of their range, so the shift isn't given as a value."]}, "run_times": {"this_property": ["r²SCAN single point with electric field gradients (8 atoms, 2,340 k-points): 2.4 min on 4 vCPUs (Intel Xeon).", "r²SCAN single point with electric field gradients on a coarser k-mesh as a check (8 atoms, 1,144 k-points): 71 s on 4 vCPUs (Intel Xeon).", "r²SCAN single point (8 atoms, 528 k-points): 67 s on 4 vCPUs (AMD EPYC).", "Together these used 19 vCPU-minutes."]}}